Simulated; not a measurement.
{"fragment": "SiI2", "formula": "SiI2", "face": "tetragonal MoSi₂(112)", "about": "Part of a network of reactions for the thermal atomic layer deposition of MoSi2 on itself. The slab was cut from the crystal at rev-vdW-DF2's lattice (a = 3.215, c = 7.867 Å), and is 8.3 Å thick, with its lowest 57% of atoms held and Si outermost. In rev-vdW-DF2 it had the lowest surface energy of 19 endings of 9 low-index faces that aren't polar, each in its smallest cell, at chemical potentials midway between those of the film's equilibria with its two neighbouring solids. In rev-vdW-DF2's tests of this slab with Cl, CO and an adatom, a finer k-mesh than the energies' moved an energy of adsorption by up to 0.02 eV (1.8%), a wider cell (where the site was the same) by 0.03 eV (2.3%), and more held layers by 0.09 eV (7.4%), where the percentages are of those energies' mean size. Its outer atoms shift off their symmetric places, in patterns that lie within 0.02 eV a cell of one another. The film is taken to be this form of the crystal, though it may grow in another, or be amorphous.", "method": "Plane-wave PAW DFT. rev-vdW-DF2 made the structures and vibrations, from starts that learned potentials proposed, and r²SCAN+rVV10, optB88-vdW and RPBE are single points on those structures. optB88-vdW is close kin to rev-vdW-DF2, so their agreement shows little, and RPBE has no dispersion, so it binds large fragments too weakly. A star marks what is adsorbed. Each fragment is alone in its cell on a clean face, where a film that grows is crowded and rough. Energies are electronic, with no zero-point energy unless they say so. The slab is Mo24Si60, with its lowest 48 atoms held, in a cell of 1.24 nm² by 25 Å, with a dipole correction. Its k-mesh is 2×2 shifted for structures and 3×3 for energies, which are extrapolated from a Gaussian smearing of 0.2 eV. Each energy had a search for lower electronic states. rev-vdW-DF2's also tested for a magnet, and the other methods have spin only where it found one. Free molecules and solids were relaxed in rev-vdW-DF2 too, in cells and meshes of their own, and each method has one cutoff for them and the slab. Atoms count as bonded within 1.22 times the sum of their covalent radii plus 0.1 Å, and hollows of different stacking aren't told apart. Wavenumbers are with the slab held still, so by the reduced mass the stretch of a bond to one of its atoms is too low, by up to about half where that atom is much the lighter.", "search": "The learned potential PET-MAD relaxed 112 starts, which were made by docking it at random sites. It then tried 64 changes to the lowest. Another learned potential relaxed 144 more starts. DFT relaxed 5 of the proposed structures.", "known_errors": ["Against 9 binding energies of H, O and small molecules on Ru, Rh and Ir, derived from measurements, the mean absolute error was 0.33 eV (29% of the mean size) in rev-vdW-DF2, 0.49 (43%) in r²SCAN+rVV10, 0.33 (29%) in optB88-vdW and 0.29 (25%) in RPBE. In rev-vdW-DF2, all of them were too strong. RPBE's error is mostly that of NH₃ and two alkanes, which it binds too weakly or not at all. In rev-vdW-DF2, 7 differences between them of over 0.2 eV (0.61 on average) were 25% off, and 100% had the right sign. So rev-vdW-DF2 missed our pass mark (0.2 eV and 25%, with differences under 50% off and 85% right in sign). Trends between faces are barely tested. No measured case had a halogen, a precursor or a large ligand, or was on Mo or a compound.", "A random 75 early fragments were searched again, about three times as hard and from another seed. In rev-vdW-DF2 that found a state over 0.1 eV lower (3% of a mean formation energy) in 6 of them, by at most 0.8 eV. The larger ones among them had had about 50 to 65 starts on PET-MAD, where later ones have 112."], "first_starts_that_became_something_else_on_PET-MAD": {"SiI* + I*": 37, "2 I* + Si*": 20}, "adsorption_energy_eV": {"reaction": "SiI2(g) → SiI2*", "rev-vdW-DF2": -2.4, "r²SCAN+rVV10": -2.71, "optB88-vdW": -2.37, "RPBE": -1.47, "range": "1.24 eV, 55% of their mean size (0.34 eV without RPBE)", "signs": "agree"}, "formation_energy_eV": {"reaction": "2 HI(g) + SiH4(g) → SiI2* + 3 H2(g)", "rev-vdW-DF2": -2.49, "r²SCAN+rVV10": -2.53, "optB88-vdW": -2.49, "RPBE": -1.5, "range": "1.03 eV, 46% of their mean size (0.04 eV without RPBE)", "signs": "agree"}, "desorption": {"about": "Whole, by detailed balance with an ideal gas, assuming that every collision sticks with no barrier, on 15 sites a nm². It may react sooner. The adsorbate's atoms vibrate harmonically on a rigid slab, with imaginary modes and those under 50 cm⁻¹ raised to that, which understates the entropy of what is loosely bound.", "°C": [200, 300, 400], "rev-vdW-DF2_zero_point_change_on_adsorbing_eV": 0.04, "free_energy_of_adsorption_at_10_Pa_eV": {"rev-vdW-DF2": [-1.02, -0.75, -0.48], "r²SCAN+rVV10": [-1.33, -1.06, -0.79], "optB88-vdW": [-0.99, -0.71, -0.44], "RPBE": [-0.09, 0.18, 0.45]}, "log10_rate_constant_per_s": {"rev-vdW-DF2": [-7.2, -3.0, 0.0], "r²SCAN+rVV10": [-10.5, -5.7, -2.3], "optB88-vdW": [-6.8, -2.6, 0.3], "RPBE": [2.7, 5.2, 7.0], "range": [13.2, 10.9, 9.3], "range_without_RPBE": [3.7, 3.1, 2.6]}}, "in_rev-vdW-DF2": {"bonded": "Si to 1 Mo and 1 Si", "bonds_to_the_slab_Å": {"Si2–Si(s)": [2.33], "Si2–Mo(s)": [2.55]}, "own_bonds_Å": {"I1–Si2": 2.52, "Si2–I3": 2.54}, "bader_charge_e": -0.23, "bader_charges_e": {"I1": -0.43, "Si2": 0.63, "I3": -0.43}, "work_function_eV": {"clean": 4.58, "with_it": 4.9}, "d_band_centre_of_the_bonded_atoms_when_clean_eV": -0.28, "largest_move_of_a_slab_atom_Å": 0.37, "wavenumbers_cm-1": "21 28 33 58 66 107 241 308 376", "poses_and_their_eV_above_it_on_the_structures_mesh": [["Si to 1 Mo and 1 Si", 0.0], ["Si to 2 Si", 0.1], ["Si to 3 Si", 0.3]], "structure_Å": "I1 0.00 0.00 2.87; Si2 1.67 -1.18 1.39; I3 2.50 -3.13 2.79; Mo(s) 1.29 -1.52 -1.11; Si(s) 3.38 -0.08 0.24"}, "doubts": ["Some of these results are doubtful; see the notes after them."], "notes_on_the_results": {"doubts": ["It has a pose 0.12 eV lower in rev-vdW-DF2 that counts as broken, though its Si–I distance is only 3.30 Å, so its energy depends on where a bond is taken to end.", "In DFT 1 of its 5 starts didn't stay whole, and the lowest of those became SiI* + I*, so this minimum may be a high and short-lived one, whose energy is no guide to how strongly the face binds it."]}, "run_times": ["a search for a fragment's poses with the learned potential PET-MAD (87 atoms): 437 s on 16 vCPUs (AMD EPYC).", "relaxations with a learned potential, and not DFT (87 atoms): 18 s on one shared H100.", "rev-vdW-DF2 relaxation of a slab, 6 runs (84 to 87 atoms): 23 to 140 s each on 16 vCPUs (AMD EPYC).", "rev-vdW-DF2 single point on a slab, with a search for lower electronic states, 3 runs (84 to 87 atoms): 16 to 251 s each on 16 vCPUs (AMD EPYC).", "r²SCAN+rVV10 single point on a slab, with a search for lower electronic states, 2 runs (84 to 87 atoms): 92 s each on 16 vCPUs (AMD EPYC).", "optB88-vdW single point on a slab, with a search for lower electronic states, 2 runs (84 to 87 atoms): 29 to 58 s each on 16 vCPUs (AMD EPYC).", "RPBE single point on a slab, with a search for lower electronic states, 2 runs (84 to 87 atoms): 41 to 49 s each on 16 vCPUs (AMD EPYC).", "rev-vdW-DF2 force constants of an adsorbate by finite differences in the DFT code (87 atoms): 198 s on 16 vCPUs (AMD EPYC)."]}